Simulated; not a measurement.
{"formula": "C15H20O2", "space_group": "Cc", "property": "point defect", "of": {"defect": "C vacancy", "site_is_one_of": [["C", "4a", 0, 0.0215, 0], ["C", "4a", 0.005, 0.2584, 0.1763], ["C", "4a", 0.0368, 0.3894, 0.659], ["C", "4a", 0.072, 0.4313, 0.081], ["C", "4a", 0.0755, 0.3135, 0.1327], ["C", "4a", 0.084, 0.0431, 0.4942], ["C", "4a", 0.095, 0.1727, 0.7654], ["C", "4a", 0.1079, 0.1967, 0.1956], ["C", "4a", 0.1102, 0.3289, 0.6101], ["C", "4a", 0.2362, 0.0616, 0.6565], ["C", "4a", 0.2536, 0.179, 0.7056], ["C", "4a", 0.2635, 0.2971, 0.7521], ["C", "4a", 0.3283, 0.1247, 0.6606], ["C", "4a", 0.3412, 0.2373, 0.7091], ["C", "4a", 0.4896, 0.1277, 0.6235]]}, "method": {"name": "r²SCAN+rVV10 supercell at one k-point, searched from several starting structures in PBEsol, corrected for its size, and set against HSE06's band edges", "program": "VASP 6.6.1, with our DFT code for the band edges and the permittivity, and pydefect 0.10.1 for the correction"}, "notes": ["Only the nearest neighbours are listed, so longer bonds may be left out.", "The remaining notes are on the crystal's structure and ground state.", "In a crystal of molecules, the gap in r²SCAN+rVV10 was typically 35 to 45% narrower than by G₀W₀ in our tests."], "caution": "Some of these results are doubtful; see the notes after them.", "values": {"stable_charges": null, "transition_levels": null, "formation_energy_with_fermi_level_at_valence_band_top_eV": null, "formation_energy_with_fermi_level_in_mid_gap_eV": null}, "structure": {"cell": {"a": 7.73, "b": 21.056, "c": 8.584, "beta": 111.99}, "sites": [["C", "4a", 0, 0.0215, 0], ["C", "4a", 0.005, 0.2584, 0.1763], ["C", "4a", 0.0368, 0.3894, 0.659], ["C", "4a", 0.072, 0.4313, 0.081], ["C", "4a", 0.0755, 0.3135, 0.1327], ["C", "4a", 0.084, 0.0431, 0.4942], ["C", "4a", 0.095, 0.1727, 0.7654], ["C", "4a", 0.1079, 0.1967, 0.1956], ["C", "4a", 0.1102, 0.3289, 0.6101], ["C", "4a", 0.2362, 0.0616, 0.6565], ["C", "4a", 0.2536, 0.179, 0.7056], ["C", "4a", 0.2635, 0.2971, 0.7521], ["C", "4a", 0.3283, 0.1247, 0.6606], ["C", "4a", 0.3412, 0.2373, 0.7091], ["C", "4a", 0.4896, 0.1277, 0.6235], ["H", "4a", -0.0137, 0.1412, 0.6851], ["H", "4a", 0.0169, 0.1579, 0.1268], ["H", "4a", 0.001, 0.2931, 0.5543], ["H", "4a", 0.0303, 0.2182, 0.7715], ["H", "4a", 0.11, 0.0572, 0.0447], ["H", "4a", 0.1113, 0.4649, 0.1856], ["H", "4a", 0.1463, 0.1524, 0.8918], ["H", "4a", 0.1452, 0.0443, 0.3977], ["H", "4a", 0.151, 0.4224, 0.7209], ["H", "4a", 0.1676, 0.1824, 0.3278], ["H", "4a", 0.1642, 0.3372, 0.5102], ["H", "4a", 0.2002, 0.3107, 0.1037], ["H", "4a", 0.1953, 0.4197, 0.0538], ["H", "4a", 0.2215, 0.201, 0.1503], ["H", "4a", 0.4037, 0.4643, 0.3754], ["H", "4a", 0.4244, 0.4783, 0.5851], ["H", "4a", 0.438, 0.087, 0.0483], ["H", "4a", 0.4737, 0.0438, 0.4722], ["H", "4a", 0.4689, 0.1203, 0.2474], ["H", "4a", 0.4802, 0.4185, 0.9592], ["O", "4a", 0.2866, 0.0274, 0.78], ["O", "4a", 0.3268, 0.3188, 0.894]], "relaxed_in": "r²SCAN+rVV10", "starting_structure": "a measured one from the Crystallography Open Database"}, "ground_state": {"method": "r²SCAN+rVV10", "program": "our DFT code", "energy_above_hull_meV_per_atom": 126, "magnetic_order": "none"}, "notes_on_the_results": {"notes": ["Charges from +2 to −2 were calculated, in a supercell of 148 atoms whose images lie 9.2 Å apart. There, at one mean-value k-point, away from Γ, VASP relaxed 16 defect structures with PBEsol, and then, with r²SCAN+rVV10, the best at each charge that the defect held. A relaxation stops, often at its first step in the second functional, once it is predicted to gain under 4 meV more in the first or 8 meV in the second, and that gain is counted. One that runs out of steps may have up to 50 meV left. The size correction (after Kumagai and Oba) uses a static permittivity of 2.6 to 3.2 by axis. Of the 15 sites that C has, only three were calculated.", "The band edges are HSE06's, by our DFT code, 5.0 eV apart. Aligned by the mean electrostatic potential, HSE06's valence-band top lies 0.57 eV below r²SCAN+rVV10's, and its conduction-band bottom 0.56 eV above r²SCAN+rVV10's, whose gap is 3.90 eV with the supercell's settings. Unless it is said below, a deep level stays put while those edges move, so its depth changes by that edge's shift.", "The defect's levels aren't settled, since at a charge of −2 the whole cell rearranged.", "The study goes on without counting those runs of the defect, so none of the numbers below is settled. That leaves no calculated state at a charge of −2, though one there may be stable. It may lie far lower, so any formation energy below may be far too high, and any charge beyond those that were calculated is a guess. The states that are counted give no level in the gap.", "At a charge of 0, one H atom nearby moves 1.0 Å, and then has 1 C at 1.09 Å, while 4 other H atoms move 0.8 to 1.0 Å, and 4 atoms have between them formed 1 H–H bond of 0.74 Å and 1 C–H bond of 1.09 Å.", "Formation energy, not settled: 0.67 eV with the Fermi level in mid-gap (0.67 eV at the valence-band top and 0.67 eV at the conduction-band bottom), with a chemical potential, counted from the element at 0 K, of 0.00 eV for C, in equilibrium with elemental C and solid CH₄ from the Materials Project. By these energies the crystal can't form from H₂ and O₂ at 1000 K and 1 bar (−0.71 eV for H and −1.10 eV for O), so, of the growths that its competing phases allow, the one that needs the least of those gases is taken, whether or not it is the best. These energies put the crystal 126 meV per atom above its competing phases of other formulas, so it is taken as level with them, which narrows the chemical potentials' range or fixes them.", "At a charge of −2 at least one starting structure didn't settle, or rearranged the whole cell, and is left out. It didn't settle on every site, so a lower one may have been missed.", "The remaining notes are on the crystal's structure and ground state.", "Its volume ends 6% smaller than in the measured structure from which it began. The calculation leaves out thermal and zero-point expansion."], "on_the_method": {"known_error": "This sort of defect wasn't checked systematically, but donors' levels deeper than 0.1 eV were 0.4 eV from measured ones on average, and anion vacancies' 0.6 eV; formation energies were 0.5 eV off for Schottky and Frenkel pairs, nearly all in halides, and a like calculation of neutral oxygen vacancies was 0.8 eV off."}}, "run_times": {"this_property": ["Our DFT code, r²SCAN single point, 2 runs (74 atoms): 14 s (20 k-points) and 14 s (60 k-points) on 16 vCPUs.", "Our DFT code, r²SCAN single point with band energies, 4 runs (74 atoms): from 15 s (40 k-points, bands at 4 k-points) to 54 s (20 k-points, bands at 49 k-points) on 16 vCPUs, summing to 2.3 min.", "Our DFT code, HSE06 single point with band energies (74 atoms, 12 k-points, bands at 2 k-points): 3.2 min on 32 vCPUs (Intel Xeon).", "Our DFT code, r²SCAN DFPT Γ-point phonons, permittivity and Born charges with their ground state (74 atoms, 20 k-points, further k-points of its own for the field's response): 4.4 min on 16 vCPUs (Intel Xeon).", "pydefect, finite-size charge corrections, 15 runs: 2 to 5 s each on 4 vCPUs, summing to 42 s.", "Its runs, timed or not, include those on the perfect crystal, and any on an element, but not those behind its hull of competing phases."]}}